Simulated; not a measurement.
{"formula": "Rb4OICl", "space_group": "Cmcm", "property": "electric field gradients and quadrupole couplings", "method": {"name": "r²SCAN+rVV10", "program": "dft", "known_error": "In our tests on 74 crystals, 83 quadrupole couplings of various elements lay typically 10% from the measured ones, and within 25% four times in five, though small ones can be far off."}, "notes": ["The gradients are for atoms at rest. Vzz is the tensor's principal value of largest size. A coupling is the size of eQVzz/h, for the isotope's tabulated quadrupole moment Q (Stone, IAEA, INDC(NDS)-0833, 2021). A site's number counts its element's sites in the structure's order.", "Spin–orbit coupling is left out, which can move the gradients at and beside I. In our tests it moved some heavy elements' by next to nothing, and Bi's in Bi₂Se₃ by over half."], "caution": "The crystal's structure or ground state is in some doubt; see the notes after the results.", "values": {"sites": {"Rb1": {"Vzz_1e21_V_per_m2": -9.74, "asymmetry": 0.2, "isotope": "87Rb", "quadrupole_coupling_size_MHz": 31.4, "highest_NQR_line_MHz": 15.8}, "Rb2": {"Vzz_1e21_V_per_m2": -11.4, "asymmetry": 0.12, "isotope": "87Rb", "quadrupole_coupling_size_MHz": 36.7, "highest_NQR_line_MHz": 18.4}, "Rb3": {"Vzz_1e21_V_per_m2": -19.1, "asymmetry": 0.13, "isotope": "87Rb", "quadrupole_coupling_size_MHz": 61.8, "highest_NQR_line_MHz": 31.0}, "O": {"Vzz_1e21_V_per_m2": 0.99, "asymmetry": 0.07, "isotope": "17O", "quadrupole_coupling_size_MHz": 0.613, "highest_NQR_line_MHz": 0.184}, "I": {"Vzz_1e21_V_per_m2": -4.21, "asymmetry": 0.34, "isotope": "127I", "quadrupole_coupling_size_MHz": 70.1, "highest_NQR_line_MHz": 20.6}, "Cl": {"Vzz_1e21_V_per_m2": -0.77, "asymmetry": 0.61, "Vzz_axis": "along b (towards a neighbouring Rb)", "isotope": "35Cl", "quadrupole_coupling_size_MHz": 1.51, "highest_NQR_line_MHz": 0.801}}}, "structure": {"cell": {"a": 7.634, "b": 17.353, "c": 7.668}, "sites": [["Rb", "4c", 0, 0.0892, 0.25], ["Rb", "4c", 0, 0.3961, 0.25], ["Rb", "8d", 0.25, 0.25, 0], ["O", "4c", 0, 0.2436, 0.25], ["I", "4c", 0, 0.6014, 0.25], ["Cl", "4c", 0, 0.8843, 0.25]], "relaxed_in": "r²SCAN+rVV10", "starting_structure": "a calculated one from the Alexandria database"}, "ground_state": {"method": "r²SCAN+rVV10", "program": "dft", "energy_above_hull_meV_per_atom": 39, "magnetic_order": "none"}, "notes_on_the_results": {"notes": ["By Löwdin's projections, Cl's p orbital along the axis of Vzz holds 1.93 electrons, and the two across it 1.93 each on average. These counts move charge from anions to cations, so they compare only between sites with like neighbours, and to about 0.03 electron. In our tests an imbalance of under 0.2 electron followed the gradient poorly.", "The remaining notes are on the crystal's structure and ground state.", "At its size, the gap in r²SCAN+rVV10 is typically 20 to 40% too narrow, by our tests, and can be under half the real one."]}, "run_times": {"this_property": ["r²SCAN+rVV10 single point with electric field gradients (14 atoms, 90 k-points): 15 s on 16 vCPUs (Intel Xeon).", "r²SCAN+rVV10 single point (14 atoms, 90 k-points): 19 s on 16 vCPUs (Intel Xeon).", "Together these used 9.1 vCPU-minutes."]}}